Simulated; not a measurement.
{"material": "amorphous SiO₂/largely crystalline HfO₂ with an oxide layer of 50% Lu and 50% Nb", "family": "dipole layers between amorphous silica and largely crystalline hafnia", "design": {"dopant": "Nb", "codopant": "Lu", "share": 50}, "added_cations_1e14_per_cm2": {"Lu": 3.63, "Nb": 3.63}, "method": "Learned potentials made this structure. NEP89 quenched the two films, and PET-MAD relaxed them, and then, with every mass set to 25 u, melted the middle of the stack at 5000 K, held it at 3200 K for 4.5 ps, cooled it to 1400 K in 9 ps and then to 100 K, and relaxed it. r²SCAN at 500 eV (PAW, Γ point, dipole correction) then relaxed it for up to 12 steps, towards 0.12 eV/Å. Atoms tagged 0 stayed where the potentials put them, and those tagged 2 moved as one body. The undoped stacks' and crystalline oxides' values were calculated beforehand in the DFT code, with the same PAW files. A threshold shift is the vacuum step of a blank, which is the same stack with a layer of HfO₂, less this stack's.", "check_against_measurements": "This method missed its check: for six elements, differences between mean shifts were 0.32 V off, where 0.25 was allowed and predicting no change gives 0.44. That supports a large change's direction, and not its size. The other quantities are unchecked. No measured shift was compared for Lu. No measured shift was compared for Nb.", "limits": "There is no silicon channel, gate metal or fixed charge, and the layer was put at the interface by hand. The potentials have no explicit long-range electrostatics. PET-MAD's energies favour large dipoles more than r²SCAN's do, so it probably exaggerates differences between layers. The slab's free faces can set its gap. The melt's height is fixed by an assumed volume for each oxide, which the added thickness mostly repeats.", "note": "This is one small glass. Its step scatters from glass to glass by 0.6 to 1.2 V, depending on the layer, so only the mean of many is a prediction. A state's shares are as the DFT code divides it among the atoms, and another division would give other shares.", "zero_of_the_shifts": "The blank only adds HfO₂ to HfO₂, which should shift nothing, yet its vacuum step lies 0.26 ± 0.05 V from that of the stack with no layer, for an unknown cause. So the zero of these shifts is unsure by about that much, and those from the blank were mostly more negative than the measured ones.", "threshold_shift_of_all_cells_V": {"mean": 0.104, "standard_error": 0.074, "cells": 128, "mean_from_the_stack_with_no_layer": 0.369}, "r2SCAN": {"vacuum_step_hafnia_less_silica_eV": -1.545, "slab_gap_eV": 3.419, "highest_filled_state_shares": {"O": 0.91, "Si": 0.0, "Hf": 0.03, "Nb": 0.0, "Lu": 0.05}, "lowest_empty_state_shares": {"O": 0.32, "Si": 0.01, "Hf": 0.04, "Nb": 0.62, "Lu": 0.0}, "threshold_shift_V": 0.316, "largest_force_left_eV_per_angstrom": 0.149, "dopants": {"Lu": {"effective_coordination_number": 5.47, "oxygen_bond_angstrom": 2.246, "share_of_its_oxygens_on_Si": 0.1, "share_of_its_oxygens_on_Hf": 0.71}, "Nb": {"effective_coordination_number": 4.38, "oxygen_bond_angstrom": 1.909, "share_of_its_oxygens_on_Si": 0.18, "share_of_its_oxygens_on_Hf": 0.53}}, "Si_O_Si_bridges": 45, "oxygens_on_one_Si": 6, "O_O_bonds": 0}, "structure_from_the_learned_potentials": {"cell_angstrom": [10.5, 10.5, 30.0], "elements": "O Si O O Si Si O O O O O Si O Si O Si O O Si O O O O Si Si O Si O Si O Si O O O Si Si O O Si O O O Si O Si O Si Si Si O O O Si Si O O O Si O O O O O O O Si O O O O O O O O O Hf Hf O O O O O O O O Hf O O O O O O O Hf O O O O O O Hf Hf O O O O Hf O Hf Hf O O O Hf Hf O O O O Hf O O O Hf O Hf O O O Hf Hf Hf O Hf O Hf O Hf Hf Hf Hf O O Hf O Nb O Lu O O O Lu O O O O O O O Nb O Lu Nb O O O Nb Lu", "tags": "100000110010011000101101101111001010101110010001001100001110001000001010212211122222122112221212211112211111122111121221112122222222221111221111111111111111111111111111", "positions_angstrom": [[8.52, 9.381, 9.843], [5.124, 1.172, 6.469], [5.323, 3.706, 8.807], [8.865, 1.651, 6.172], [7.66, 2.62, 6.691], [10.136, 1.412, 7.142], [7.795, 1.162, 15.202], [3.553, 0.512, 10.739], [8.237, 4.099, 6.439], [4.528, 6.225, 8.813], [10.122, 9.308, 11.983], [8.641, 9.618, 8.299], [7.549, 8.554, 5.448], [3.04, 1.112, 12.179], [2.707, 2.692, 12.045], [0.167, 6.698, 8.833], [8.772, 8.165, 7.597], [3.753, 8.69, 9.274], [2.895, 9.979, 9.649], [9.89, 0.076, 8.021], [8.741, 2.03, 10.565], [4.087, 0.826, 13.371], [0.75, 8.021, 8.037], [9.738, 7.735, 11.734], [0.76, 10.239, 11.351], [2.434, 0.303, 8.333], [7.351, 8.89, 10.853], [8.097, 7.772, 11.773], [2.041, 3.924, 11.207], [3.159, 4.32, 10.107], [5.025, 7.752, 8.858], [9.002, 6.321, 5.629], [6.149, 1.905, 10.546], [10.246, 2.674, 8.171], [7.181, 2.385, 14.387], [6.013, 2.256, 9.004], [7.472, 2.168, 12.811], [3.163, 4.462, 7.41], [10.205, 2.332, 9.872], [1.812, 5.139, 12.251], [7.133, 10.323, 11.616], [3.552, 1.296, 6.089], [1.809, 5.321, 7.108], [1.642, 0.348, 12.571], [9.44, 5.14, 6.657], [1.423, 5.681, 8.661], [2.34, 0.419, 6.723], [1.071, 5.899, 13.494], [8.935, 7.883, 5.989], [7.305, 10.165, 7.575], [1.662, 9.278, 10.429], [7.997, 3.744, 14.85], [4.047, 4.688, 8.802], [1.264, 8.144, 6.488], [5.156, 1.198, 8.107], [0.493, 4.634, 6.387], [6.152, 8.168, 10.015], [7.448, 1.434, 11.397], [0.444, 0.968, 10.345], [9.471, 5.82, 8.135], [0.996, 1.225, 6.318], [10.416, 8.448, 5.584], [10.39, 6.878, 12.918], [2.024, 6.709, 6.241], [6.22, 2.295, 5.979], [6.49, 9.203, 6.526], [7.465, 2.416, 8.295], [5.609, 8.139, 7.382], [10.252, 7.094, 10.329], [2.268, 9.375, 6.201], [0.584, 3.522, 10.551], [5.518, 10.246, 5.792], [4.373, 5.042, 24.502], [6.226, 3.296, 19.036], [6.858, 10.291, 22.735], [8.333, 3.292, 24.122], [7.764, 6.528, 20.346], [1.925, 8.531, 20.849], [8.74, 4.712, 20.183], [1.608, 3.288, 22.736], [4.376, 8.54, 24.499], [6.855, 3.293, 22.739], [9.58, 3.3, 22.534], [4.376, 1.541, 24.499], [3.425, 4.865, 20.766], [5.743, 5.042, 23.029], [4.333, 10.294, 22.542], [9.824, 4.112, 17.229], [6.264, 1.46, 20.965], [1.608, 6.788, 22.738], [1.933, 1.536, 24.549], [9.628, 1.544, 24.488], [9.237, 6.844, 18.841], [0.494, 5.039, 23.021], [0.875, 1.634, 20.973], [7.187, 8.543, 24.55], [1.932, 5.036, 24.551], [7.342, 8.373, 17.316], [3.851, 2.175, 16.545], [5.316, 5.01, 17.19], [7.722, 10.413, 16.737], [0.498, 8.538, 23.019], [4.329, 6.794, 22.544], [1.484, 6.236, 18.677], [4.016, 6.883, 19.298], [1.555, 0.92, 18.022], [4.896, 4.976, 19.282], [8.696, 1.826, 20.056], [3.381, 9.89, 20.718], [0.498, 1.538, 23.018], [7.188, 1.541, 24.549], [4.119, 9.952, 18.852], [5.611, 2.628, 14.7], [7.86, 10.434, 20.54], [2.353, 3.101, 20.547], [1.933, 8.54, 24.55], [0.953, 3.258, 18.977], [6.857, 6.791, 22.74], [1.61, 10.289, 22.733], [10.404, 5.043, 19.051], [5.07, 8.764, 20.891], [6.482, 6.488, 18.832], [9.626, 5.044, 24.495], [7.394, 3.2, 20.598], [9.628, 8.54, 24.49], [8.334, 6.79, 24.123], [4.328, 3.297, 22.544], [9.581, 6.793, 22.534], [7.186, 5.041, 24.552], [3.078, 3.288, 24.128], [8.334, 10.29, 24.12], [5.745, 1.541, 23.028], [9.584, 10.292, 22.534], [3.08, 10.288, 24.125], [0.856, 5.088, 20.9], [5.624, 8.557, 18.891], [6.771, 10.494, 18.751], [2.386, 6.596, 20.453], [3.08, 6.788, 24.128], [5.746, 8.542, 23.027], [10.444, 1.07, 19.229], [6.243, 5.075, 20.936], [0.692, 8.569, 17.323], [1.973, 2.877, 17.149], [9.628, 9.91, 19.841], [4.208, 0.718, 15.313], [5.508, 6.087, 14.921], [0.645, 0.117, 16.219], [9.369, 0.801, 17.476], [8.134, 6.28, 16.074], [7.425, 8.463, 20.425], [4.896, 1.556, 18.865], [2.793, 10.155, 15.65], [3.482, 1.419, 20.525], [0.042, 6.431, 16.248], [1.056, 2.101, 15.669], [2.092, 6.633, 14.476], [0.16, 4.746, 14.279], [2.595, 4.7, 16.424], [9.341, 4.817, 15.61], [3.571, 3.336, 18.827], [4.447, 4.272, 15.433], [9.518, 7.792, 17.074], [4.799, 7.806, 17.022], [5.641, 10.479, 16.178], [9.202, 9.257, 15.853], [6.154, 6.629, 16.532], [2.177, 6.867, 16.595]]}, "structure_after_r2SCAN": {"cell_angstrom": [10.5, 10.5, 30.0], "elements": "O Si O O Si Si O O O O O Si O Si O Si O O Si O O O O Si Si O Si O Si O Si O O O Si Si O O Si O O O Si O Si O Si Si Si O O O Si Si O O O Si O O O O O O O Si O O O O O O O O O Hf Hf O O O O O O O O Hf O O O O O O O Hf O O O O O O Hf Hf O O O O Hf O Hf Hf O O O Hf Hf O O O O Hf O O O Hf O Hf O O O Hf Hf Hf O Hf O Hf O Hf Hf Hf Hf O O Hf O Nb O Lu O O O Lu O O O O O O O Nb O Lu Nb O O O Nb Lu", "tags": "100000110010011000101101101111001010101110010001001100001110001000001010212211122222122112221212211112211111122111121221112122222222221111221111111111111111111111111111", "positions_angstrom": [[8.509, 9.368, 9.838], [5.124, 1.172, 6.469], [5.323, 3.706, 8.807], [8.865, 1.651, 6.172], [7.66, 2.62, 6.691], [10.136, 1.412, 7.142], [7.522, 0.685, 15.009], [3.528, 0.524, 10.697], [8.237, 4.099, 6.439], [4.528, 6.225, 8.813], [10.1, 9.31, 11.96], [8.641, 9.618, 8.299], [7.549, 8.554, 5.448], [3.012, 1.103, 12.132], [2.717, 2.7, 12.059], [0.167, 6.698, 8.833], [8.772, 8.165, 7.597], [3.753, 8.69, 9.274], [2.879, 9.965, 9.637], [9.89, 0.076, 8.021], [8.735, 2.009, 10.57], [4.071, 0.747, 13.291], [0.75, 8.021, 8.037], [9.737, 7.73, 11.733], [0.737, 10.233, 11.32], [2.434, 0.303, 8.333], [7.345, 8.861, 10.848], [8.096, 7.746, 11.772], [2.038, 3.912, 11.186], [3.162, 4.3, 10.096], [5.025, 7.752, 8.858], [9.002, 6.321, 5.629], [6.145, 1.879, 10.535], [10.246, 2.674, 8.171], [7.1, 2.098, 14.39], [6.013, 2.256, 9.004], [7.432, 2.109, 12.805], [3.163, 4.462, 7.41], [10.193, 2.317, 9.866], [1.807, 5.151, 12.188], [7.111, 10.287, 11.606], [3.552, 1.296, 6.089], [1.809, 5.321, 7.108], [1.61, 0.365, 12.528], [9.44, 5.14, 6.657], [1.423, 5.681, 8.661], [2.34, 0.419, 6.723], [1.039, 5.834, 13.456], [8.935, 7.883, 5.989], [7.305, 10.165, 7.575], [1.649, 9.262, 10.418], [8.066, 3.295, 14.984], [4.047, 4.688, 8.802], [1.264, 8.144, 6.488], [5.156, 1.198, 8.107], [0.493, 4.634, 6.387], [6.147, 8.138, 10.015], [7.437, 1.395, 11.386], [0.431, 0.946, 10.3], [9.471, 5.82, 8.135], [0.996, 1.225, 6.318], [10.416, 8.448, 5.584], [10.432, 6.916, 12.92], [2.024, 6.709, 6.241], [6.22, 2.295, 5.979], [6.49, 9.203, 6.526], [7.465, 2.416, 8.295], [5.609, 8.139, 7.382], [10.24, 7.087, 10.326], [2.268, 9.375, 6.201], [0.589, 3.494, 10.542], [5.518, 10.246, 5.792], [4.149, 4.593, 24.351], [5.94, 2.796, 18.847], [6.633, 9.842, 22.584], [8.108, 2.842, 23.971], [7.499, 6.1, 20.205], [1.739, 8.102, 20.717], [8.469, 4.283, 20.038], [1.383, 2.839, 22.585], [4.151, 8.091, 24.348], [6.63, 2.843, 22.588], [9.356, 2.851, 22.383], [4.151, 1.092, 24.348], [3.215, 4.413, 20.585], [5.518, 4.593, 22.878], [4.108, 9.844, 22.391], [10.042, 3.819, 17.05], [6.13, 1.009, 20.875], [1.383, 6.339, 22.587], [1.709, 1.087, 24.398], [9.403, 1.094, 24.337], [9.007, 6.45, 18.748], [0.27, 4.59, 22.87], [0.76, 1.103, 20.822], [6.963, 8.093, 24.399], [1.708, 4.587, 24.4], [7.129, 8.018, 17.167], [3.49, 1.965, 16.244], [5.15, 4.63, 16.997], [7.532, 10.086, 16.664], [0.273, 8.088, 22.868], [4.105, 6.344, 22.393], [1.198, 5.884, 18.597], [3.702, 6.4, 19.0], [1.346, 0.655, 17.824], [4.648, 4.534, 19.066], [8.516, 1.429, 19.941], [3.17, 9.483, 20.541], [0.273, 1.088, 22.867], [6.964, 1.091, 24.398], [3.856, 9.477, 18.663], [5.563, 2.449, 14.714], [7.669, 10.012, 20.427], [2.208, 2.612, 20.387], [1.709, 8.09, 24.399], [0.689, 2.849, 18.962], [6.632, 6.342, 22.589], [1.386, 9.84, 22.582], [10.177, 4.647, 19.012], [4.807, 8.294, 20.7], [6.226, 6.111, 18.693], [9.402, 4.594, 24.344], [7.106, 2.743, 20.418], [9.403, 8.091, 24.339], [8.109, 6.34, 23.972], [4.103, 2.848, 22.393], [9.356, 6.343, 22.383], [6.961, 4.592, 24.401], [2.854, 2.838, 23.977], [8.109, 9.841, 23.969], [5.52, 1.092, 22.877], [9.359, 9.843, 22.383], [2.856, 9.838, 23.974], [0.629, 4.724, 20.795], [5.427, 8.18, 18.719], [6.566, 10.068, 18.672], [2.184, 6.164, 20.329], [2.855, 6.338, 23.977], [5.521, 8.093, 22.876], [10.234, 0.691, 19.087], [5.975, 4.62, 20.758], [0.56, 8.306, 17.299], [1.585, 2.684, 16.996], [9.397, 9.495, 19.59], [4.031, 0.497, 15.208], [5.448, 5.76, 14.749], [0.465, -0.175, 16.047], [9.138, 0.561, 17.32], [8.043, 5.9, 16.031], [7.224, 8.042, 20.357], [4.594, 1.095, 18.418], [2.636, 9.902, 15.44], [3.382, 0.999, 20.293], [-0.049, 6.214, 16.125], [0.775, 1.823, 15.486], [2.081, 6.437, 14.498], [0.043, 4.641, 14.064], [2.412, 4.448, 16.341], [9.341, 4.561, 15.499], [3.286, 2.921, 18.594], [4.209, 4.022, 15.217], [9.411, 7.484, 17.048], [4.633, 7.427, 16.834], [5.37, 10.453, 16.415], [9.047, 8.928, 15.817], [6.035, 6.257, 16.387], [2.133, 6.595, 16.667]]}, "run_times": ["melt and quench of 2 cells with the learned potential PET-MAD, 64 runs (168 atoms): 2,389 to 7,216 s each on 4 vCPUs (AMD EPYC, Intel Xeon).", "r²SCAN relaxation, 128 runs (168 atoms): 129 to 948 s each on 16 vCPUs (AMD EPYC, Intel Xeon).", "HSE06 single point, 4 runs (168 atoms): 418 to 875 s each on 16 vCPUs (AMD EPYC, Intel Xeon)."]}